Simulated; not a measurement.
{"material": "amorphous Hf₀.₆Si₀.₄O₁.₇₁N₀.₁₉ on 4H-SiC", "family": "amorphous insulators on GaN and silicon carbide", "design": {"channel": "4H-SiC", "host": "Hf", "guest": "Si", "share": 0.4, "nitrogen": 0.1}, "what": "one cell of amorphous Hf₀.₆Si₀.₄O₁.₇₁N₀.₁₉", "formula": "Hf21N6O61Si14", "method": "Quenched from the melt with the learned potential PET-MAD, which also gave the vibrations, and relaxed with its cell in r²SCAN (our DFT code). The gap with vibrations is from one snapshot, so its difference from the gap at rest is noisy. A gap is at Γ. It passes over one filled level for every 20 anions, and up to as many empty ones that are spread over fewer than ten atoms. The optical permittivity is from r²SCAN in VASP.", "check_against_measurements": {"summary": "Barriers for holes were compared with 18 photoemission values from three groups, mostly of simple oxides on GaN. A change of insulator within one group's values was 0.63 eV off, against 1.03 eV for predicting no change, but among the metal oxides alone it was hardly better than predicting no change. Barriers for electrons failed the same check (1.6 eV off, no better than no change), and oxynitrides, the interface's own dipole and the other properties are unchecked.", "properties": {"barrier for holes": {"bar": "missed, with an error in a change of 0.63 eV, where 0.5 was allowed and predicting no change gives 1.03", "least_change_taken_as_resolved": "0.65 eV"}}, "failed": {"barrier for electrons": "an error in a change of 1.63 eV, against a bar of 0.50 and 1.60 for predicting no change"}}, "known_limit": "Against 12 measured cases on GaN and SiC, ten of this method's conduction edges were within about 0.8 eV, as often high as low. MgO's was about 3 eV too low, and that of an oxide of Al and Ti 1.5 eV too high. So a change in the barrier for electrons between insulators was no better than predicting none.", "caveats": ["By our own rule, a cell is partly crystallised if its cations' strongest Bragg peak is over half a perfect crystal's. Glassy ones have 0.15 to 0.4 of it, and some lie between.", "The hybrid's gaps of these glasses can miss those of real films by about 2 eV either way. Silica's is 9.9 eV against a measured 8.9 (Afanas'ev and Stesmans, 2000), and MgO's barriers on GaN are 2.3 eV for holes and 0.1 for electrons, against a measured 1.2 and 2.8 (Supardan and colleagues, 2019)."], "quench_ps": 14.1, "partly_crystallised": false, "density_g_cm3": 6.444, "optical_permittivity_zz": 3.541, "gap_ev": {"r2scan": 4.303, "hse06": 5.322, "dielectric_dependent_pbe0": 6.374, "dielectric_dependent_pbe0_with_vibrations": 6.385}, "cations": {"Hf": {"anions_around": 6.095, "median_bond_angstrom": 2.125}, "Si": {"anions_around": 4.0, "median_bond_angstrom": 1.639}}, "largest_force_left_ev_angstrom": 0.047, "structure_from_learned_potential": {"lattice_angstrom": [[11.039, 0.0, 0.0], [0.0, 11.039, 0.0], [0.0, 0.0, 11.039]], "sites_fractional": [["Hf", 0.995, 0.0223, 0.4858], ["O", 0.1411, 0.7437, 0.9834], ["Si", 0.6514, 0.631, 0.6744], ["O", 0.5814, 0.3119, 0.5544], ["Si", 0.1776, 0.354, 0.304], ["O", 0.6339, 0.324, 0.2309], ["O", 0.5241, 0.9962, 0.6385], ["Hf", 0.6654, 0.9009, 0.5487], ["O", 0.4358, 0.2104, 0.0201], ["O", 0.1201, 0.1318, 0.5443], ["O", 0.9089, 0.3528, 0.6587], ["Hf", 0.7914, 0.8288, 0.8312], ["O", 0.9127, 0.1661, 0.1424], ["O", 0.3599, 0.0762, 0.8409], ["O", 0.8496, 0.014, 0.8812], ["Hf", 0.643, 0.4841, 0.1048], ["Si", 0.1896, 0.9322, 0.2915], ["Hf", 0.8961, 0.5115, 0.5536], ["Hf", 0.2777, 0.8115, 0.0686], ["Hf", 0.0934, 0.1022, 0.1253], ["O", 0.3978, 0.8271, 0.9376], ["O", 0.7418, 0.5953, 0.5619], ["O", 0.1918, 0.344, 0.4524], ["O", 0.6932, 0.767, 0.3913], ["Si", 0.5885, 0.6639, 0.371], ["O", 0.5375, 0.943, 0.4104], ["O", 0.3418, 0.1902, 0.5656], ["O", 0.1941, 0.4554, 0.0619], ["O", 0.9849, 0.6014, 0.6773], ["Hf", 0.8115, 0.0201, 0.074], ["O", 0.9985, 0.9562, 0.075], ["Si", 0.2491, 0.823, 0.5135], ["Si", 0.7982, 0.8523, 0.3148], ["Hf", 0.859, 0.2953, 0.2742], ["O", 0.4382, 0.447, 0.1302], ["O", 0.6555, 0.3803, 0.964], ["O", 0.3081, 0.8594, 0.644], ["Hf", 0.1185, 0.645, 0.3364], ["Hf", 0.0067, 0.465, 0.0712], ["O", 0.6765, 0.0989, 0.5088], ["Hf", 0.5737, 0.8214, 0.0273], ["O", 0.3056, 0.3279, 0.8635], ["N", 0.3089, 0.9074, 0.384], ["Hf", 0.9737, 0.7622, 0.0726], ["O", 0.9759, 0.2048, 0.8337], ["O", 0.2484, 0.2488, 0.2286], ["N", 0.1499, 0.3281, 0.689], ["O", 0.9612, 0.7876, 0.865], ["Si", 0.8682, 0.1181, 0.7832], ["Si", 0.2614, 0.4184, 0.7545], ["O", 0.8335, 0.4285, 0.143], ["O", 0.1908, 0.1629, 0.9903], ["N", 0.365, 0.434, 0.6379], ["O", 0.727, 0.6656, 0.7933], ["O", 0.7701, 0.8381, 0.024], ["Si", 0.2056, 0.2445, 0.5683], ["O", 0.7896, 0.8958, 0.6696], ["O", 0.4693, 0.1359, 0.3188], ["O", 0.5974, 0.888, 0.8595], ["Si", 0.3031, 0.5133, 0.1419], ["Hf", 0.6146, 0.4107, 0.3939], ["O", 0.5101, 0.2766, 0.7672], ["N", 0.7939, 0.3736, 0.4335], ["O", 0.2162, 0.5495, 0.8002], ["O", 0.1077, 0.8714, 0.4917], ["O", 0.139, 0.8036, 0.2362], ["O", 0.2381, 0.9819, 0.1562], ["O", 0.9883, 0.5643, 0.4161], ["Hf", 0.61, 0.2253, 0.9043], ["O", 0.5843, 0.503, 0.7072], ["Hf", 0.7892, 0.2272, 0.5567], ["Hf", 0.3429, 0.5111, 0.4662], ["O", 0.6006, 0.6495, 0.0487], ["Hf", 0.4914, 0.1184, 0.4954], ["N", 0.2392, 0.4967, 0.2899], ["Hf", 0.0525, 0.624, 0.8361], ["O", 0.5789, 0.7512, 0.6246], ["O", 0.6494, 0.5626, 0.2833], ["O", 0.844, 0.9167, 0.4385], ["Si", 0.5072, 0.3835, 0.6703], ["O", 0.0377, 0.3474, 0.2497], ["O", 0.0427, 0.6084, 0.1703], ["Si", 0.4472, 0.8788, 0.3161], ["O", 0.8908, 0.7712, 0.2412], ["O", 0.4621, 0.8894, 0.1672], ["O", 0.7415, 0.1945, 0.7663], ["N", 0.2523, 0.6723, 0.4747], ["O", 0.0846, 0.0348, 0.3114], ["O", 0.3292, 0.656, 0.1296], ["O", 0.4354, 0.3727, 0.3646], ["Hf", 0.4369, 0.2633, 0.206], ["O", 0.5253, 0.5665, 0.4666], ["O", 0.7385, 0.9539, 0.2283], ["Hf", 0.4261, 0.9236, 0.7709], ["O", 0.9308, 0.603, 0.9819], ["O", 0.8971, 0.1671, 0.4112], ["O", 0.4704, 0.7324, 0.3263], ["Si", 0.3193, 0.1943, 0.9238], ["O", 0.0163, 0.4292, 0.8741], ["O", 0.9027, 0.0948, 0.64], ["Si", 0.0151, 0.3293, 0.7645], ["O", 0.6638, 0.1009, 0.0234]]}, "structure_after_r2scan": {"lattice_angstrom": [[10.763, 0.135, 0.226], [0.135, 11.283, -0.161], [0.226, -0.161, 11.047]], "sites_fractional": [["Hf", 0.9863, 0.0255, 0.4763], ["O", 0.1454, 0.7368, 0.9812], ["Si", 0.6288, 0.6522, 0.7176], ["O", 0.632, 0.3881, 0.5994], ["Si", 0.1771, 0.359, 0.2992], ["O", 0.6492, 0.309, 0.2417], ["O", 0.5508, 0.0014, 0.6228], ["Hf", 0.6637, 0.8703, 0.5518], ["O", 0.4292, 0.2121, 0.0173], ["O", 0.098, 0.148, 0.5282], ["O", 0.8977, 0.3566, 0.6607], ["Hf", 0.807, 0.8475, 0.8276], ["O", 0.9143, 0.1556, 0.1457], ["O", 0.3746, 0.0768, 0.8354], ["O", 0.8535, 0.0193, 0.8755], ["Hf", 0.6506, 0.4729, 0.1112], ["Si", 0.2008, 0.9274, 0.2816], ["Hf", 0.8783, 0.5169, 0.5588], ["Hf", 0.288, 0.7962, 0.0582], ["Hf", 0.0916, 0.0859, 0.1207], ["O", 0.4099, 0.8112, 0.9178], ["O", 0.733, 0.6186, 0.6111], ["O", 0.1865, 0.3517, 0.4485], ["O", 0.6992, 0.747, 0.3904], ["Si", 0.5899, 0.6482, 0.3667], ["O", 0.5535, 0.9284, 0.4009], ["O", 0.3312, 0.1843, 0.5479], ["O", 0.203, 0.4465, 0.064], ["O", 0.9887, 0.5794, 0.68], ["Hf", 0.8046, 0.0205, 0.0792], ["O", 0.9974, 0.9474, 0.0681], ["Si", 0.2522, 0.828, 0.5083], ["Si", 0.7932, 0.8495, 0.3147], ["Hf", 0.8499, 0.2923, 0.2721], ["O", 0.4483, 0.4377, 0.1365], ["O", 0.6628, 0.3673, 0.9696], ["O", 0.3201, 0.8746, 0.6295], ["Hf", 0.1104, 0.6501, 0.3365], ["Hf", 0.0118, 0.4634, 0.0725], ["O", 0.6192, 0.2019, 0.4769], ["Hf", 0.5872, 0.7941, 0.0021], ["O", 0.2904, 0.3135, 0.8569], ["N", 0.3192, 0.9061, 0.3755], ["Hf", 0.9735, 0.7578, 0.0702], ["O", 0.9733, 0.205, 0.8185], ["O", 0.2581, 0.2539, 0.2286], ["N", 0.1456, 0.3311, 0.6808], ["O", 0.9686, 0.779, 0.8561], ["Si", 0.8637, 0.1207, 0.7763], ["Si", 0.2607, 0.4075, 0.7515], ["O", 0.8383, 0.4215, 0.1399], ["O", 0.1869, 0.1518, 0.9867], ["N", 0.3698, 0.4323, 0.6362], ["O", 0.6889, 0.7036, 0.8402], ["O", 0.7754, 0.8401, 0.0217], ["Si", 0.1948, 0.2483, 0.5552], ["O", 0.8001, 0.8672, 0.6567], ["O", 0.4605, 0.1136, 0.2973], ["O", 0.6076, 0.9195, 0.8605], ["Si", 0.31, 0.507, 0.1421], ["Hf", 0.6102, 0.3957, 0.4146], ["O", 0.5126, 0.307, 0.7822], ["N", 0.8066, 0.38, 0.4349], ["O", 0.2214, 0.5372, 0.8085], ["O", 0.1082, 0.8824, 0.4932], ["O", 0.1535, 0.7979, 0.2344], ["O", 0.2472, 0.9689, 0.1435], ["O", 0.9728, 0.5889, 0.4288], ["Hf", 0.6026, 0.2234, 0.9067], ["O", 0.5453, 0.544, 0.7591], ["Hf", 0.7802, 0.2407, 0.5592], ["Hf", 0.3355, 0.5122, 0.4698], ["O", 0.6203, 0.6366, 0.0657], ["Hf", 0.4761, 0.0961, 0.4729], ["N", 0.2385, 0.5, 0.2907], ["Hf", 0.054, 0.6131, 0.8343], ["O", 0.5534, 0.766, 0.6596], ["O", 0.6547, 0.538, 0.2928], ["O", 0.8276, 0.9191, 0.4381], ["Si", 0.5137, 0.4162, 0.6948], ["O", 0.0366, 0.3509, 0.2472], ["O", 0.044, 0.6074, 0.1702], ["Si", 0.4618, 0.8676, 0.3029], ["O", 0.9019, 0.7751, 0.2462], ["O", 0.4792, 0.8687, 0.1536], ["O", 0.7323, 0.1923, 0.7641], ["N", 0.2494, 0.6777, 0.473], ["O", 0.0886, 0.0274, 0.3046], ["O", 0.3394, 0.6433, 0.1152], ["O", 0.4356, 0.3656, 0.3686], ["Hf", 0.4492, 0.2552, 0.2062], ["O", 0.5203, 0.5685, 0.4718], ["O", 0.7356, 0.9476, 0.2293], ["Hf", 0.4459, 0.9229, 0.7644], ["O", 0.9317, 0.6021, 0.9847], ["O", 0.8746, 0.1601, 0.4062], ["O", 0.4785, 0.7237, 0.317], ["Si", 0.3165, 0.1893, 0.9203], ["O", 0.0119, 0.4238, 0.8763], ["O", 0.8843, 0.087, 0.6316], ["Si", 0.0072, 0.332, 0.7599], ["O", 0.668, 0.1207, 0.0386]]}, "run_times": ["r²SCAN and HSE06 on the channel's crystal in our DFT code (8 atoms): 8 s on 16 vCPUs (Intel Xeon).", "melt, quench and vibrations of the glass with PET-MAD, 6 runs (102 atoms): 2,027 to 3,447 s each on 4 vCPUs (AMD EPYC).", "r²SCAN relaxation of the glass in our DFT code, 6 runs (102 atoms): 190 to 937 s each on 16 vCPUs (AMD EPYC, Intel Xeon).", "levels of the glass in our DFT code, once with HSE06 and twice with dielectric-dependent PBE0, 6 runs (102 atoms): 334 to 642 s each on 16 vCPUs (AMD EPYC).", "melt and quench of the insulator on the channel with PET-MAD, 10 runs (281 atoms): 1,062 to 3,410 s each on 16 vCPUs (AMD EPYC, Intel Xeon).", "r²SCAN relaxation of the stack in our DFT code, 10 runs (377 atoms): 217 to 727 s each on 16 vCPUs (AMD EPYC, Intel Xeon)."]}